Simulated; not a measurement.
{"formula": "AgCuIn2Te4", "space_group": "I-4", "property": "Pockels effect", "method": {"name": "r²SCAN perturbation theory for χ⁽²⁾, the Raman tensors and the Born charges, and r²SCAN+rVV10 finite displacements for the vibrations at Γ, in a clamped cell at 0 K and at low optical frequency", "program": "The DFT code, with our own scripts for combining those by Veithen, Gonze and Ghosez's formula", "known_error": "The error of these figures isn't known, since our tests against measurement counted no such run."}, "notes": ["Copper's filled 3d levels lie too high in r²SCAN, which often makes the gap far too narrow, so the electrons' response may be several times too large.", "If spin–orbit coupling, which this response leaves out, makes the real gap narrower than r²SCAN's is without it, the electrons' response is probably larger, and if it closes or inverts the gap these values don't hold.", "The remaining notes are on the crystal's structure and ground state.", "The ground state's two gaps alone don't show whether spin–orbit coupling has inverted the bands.", "r²SCAN+rVV10 puts Cu's and Ag's filled d levels too high, so such a compound's gap is typically 0.6 to 1.1 eV too narrow, and can close.", "With spin–orbit coupling a gap in r²SCAN+rVV10 is usually too narrow, unless the bands are inverted, so it needn't be nearer the real one than the gap without."], "caution": "Some of these results are doubtful; see the notes after them.", "structure": {"cell": {"a": 6.316, "c": 12.662}, "sites": [["Ag", "2a", 0, 0, 0], ["Cu", "2c", 0, 0.5, 0.25], ["In", "2b", 0, 0, 0.5], ["In", "2d", 0, 0.5, 0.75], ["Te", "8g", 0.2304, 0.2637, 0.1308]], "relaxed_in": "r²SCAN+rVV10", "starting_structure": "a calculated one from the Materials Project"}, "values": {"largest_r_pm_per_V": null, "largest_n3r_pm_per_V": null, "largest_n3r_over_the_permittivity_along_the_field_pm_per_V": null}, "ground_state": {"method": "r²SCAN+rVV10", "program": "dft", "energy_above_hull_meV_per_atom": 3, "magnetic_order": "none"}, "notes_on_the_results": {"notes": ["This run failed a check, so its figures are only in these notes, as calculated, and aren't given as values. In r²SCAN+rVV10 the least direct gap is only 0.47 eV, under our limit of 0.7 eV, below which a response of third order depends strongly on the gap, and may not be converged.", "The electrons' response keeps r²SCAN's own gap, which is about 0.5 eV on its k-mesh, though a mesh can miss the band edges. The cell is clamped, as above its acoustic resonances, so the part that a piezoelectric strain adds is left out.", "r in pm/V, with its electrons' and its ions' parts in brackets, and x, y and z along a, b and c: r₄₁ = −8.13 (−7.65, −0.47), r₆₃ = −7.83 (−7.53, −0.29), r₅₁ = −1.19 (−1.12, −0.07), r₁₃ = −1.05 (−1.10, +0.05), and symmetry gives the rest.", "The largest coefficient for any polarisation of the light and direction of the field is 9.37 pm/V, for light polarised at θ = 54° from z and φ = 41° from x, and a field at θ = 57° from z and φ = 41° from x. The clamped permittivity along that field is 13.3.", "Of that coefficient, taken as positive, the electrons give +8.88 pm/V and the ions +0.48. The ions' largest parts come from the vibrations at 153 cm⁻¹ (+0.33 pm/V, with its kinetic energy 40% on Cu, 38% on Te and 16% on In), 165 cm⁻¹ (−0.23 pm/V, with 50% on Te and 49% on In) and 166 cm⁻¹ (−0.19 pm/V, with 58% on Te, 22% on Cu and 18% on In).", "The electrons' refractive index n at low frequency is 3.329 for light polarised across c and 3.303 along it. A field E changes the refractive index n by −n³rE/2.", "The product n³r reaches 343 pm/V, for about the same light and field as r.", "The ratio of n³r to the clamped permittivity along the field reaches 25.7 pm/V, for about the same light and field as r."]}, "run_times": {"this_property": ["r²SCAN DFPT Raman tensors and χ⁽²⁾ with their ground state (8 atoms, 4×4×4 k-mesh, 7×7×7 k-mesh for the density and further k-points of its own for the field's response): 25 min on 16 vCPUs (AMD EPYC).", "r²SCAN+rVV10 finite-difference Γ-point phonons with their ground state (8 atoms, 144 k-points): 2.1 min on 16 vCPUs (AMD EPYC).", "r²SCAN DFPT permittivity and Born charges with their ground state (8 atoms, 144 k-points, further k-points of its own for the field's response): 2.1 min on 16 vCPUs (AMD EPYC).", "Together these used 7.8 vCPU-hours."]}}